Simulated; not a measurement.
{"formula": "MgTi2Ni2", "space_group": "P4/mbm", "property": "electric field gradients and quadrupole couplings", "method": {"name": "r²SCAN", "program": "our DFT code", "known_error": "In our tests on 74 crystals, 83 quadrupole couplings of various elements lay typically 10% from the measured ones, and within 25% four times in five, though small ones can be far off."}, "notes": ["The gradients are for atoms at rest. Vzz is the tensor's principal value of largest size. A coupling is the size of eQVzz/h, for the isotope's tabulated quadrupole moment Q (Stone, IAEA, INDC(NDS)-0833, 2021).", "The gradient at Ni is less sure than the known error says. In our repeats of gradients over 0.3 × 10²¹ V/m² that passed our other checks, our DFT code's and VASP's sizes differed by over a quarter at 17 of 48 sites of Ni and 12 of 44 of Ir, against 4% of all others."], "caution": "Some of these results are doubtful; see the notes after them.", "values": {"sites": {"Mg": {"Vzz_1e21_V_per_m2": 1.83, "asymmetry": 0.0, "isotope": "25Mg", "quadrupole_coupling_size_MHz": 8.81, "highest_NQR_line_MHz": 2.64}, "Ti": {"Vzz_1e21_V_per_m2": -2.9, "asymmetry": 0.64, "Vzz_axis": "at right angles to c", "isotope": "49Ti", "quadrupole_coupling_size_MHz": 17.3, "highest_NQR_line_MHz": 3.55}, "Ni": {"Vzz_1e21_V_per_m2": 3.29, "asymmetry": 0.51, "isotope": "61Ni", "quadrupole_coupling_size_MHz": 12.9, "highest_NQR_line_MHz": 6.71}}}, "structure": {"cell": {"a": 7.042, "c": 2.94}, "sites": [["Mg", "2a", 0, 0, 0], ["Ti", "4h", 0.1625, 0.6625, 0.5], ["Ni", "4g", 0.3719, 0.8719, 0]], "relaxed_in": "r²SCAN", "starting_structure": "a calculated one from the Alexandria database"}, "ground_state": {"method": "r²SCAN", "program": "our DFT code", "energy_above_hull_meV_per_atom": 21, "magnetic_order": "none"}, "notes_on_the_results": {"notes": ["At Mg and Ni, a coarser mesh of k-points may change the gradient by up to a quarter, or by 0.04 × 10²¹ V/m² where it is small."]}, "run_times": {"this_property": ["Our DFT code, r²SCAN single point with electric field gradients (10 atoms, 2,754 k-points): 15 s on 16 vCPUs (AMD EPYC).", "Our DFT code, r²SCAN single point with electric field gradients (10 atoms, 1,274 k-points): 49 s on 4 vCPUs (AMD EPYC).", "Together these used 7.3 vCPU-minutes."]}}